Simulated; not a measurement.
{"formula": "Sc6Mn2Zn", "space_group": "Immm", "property": "orbital make-up of the electronic states", "method": {"name": "r²SCAN, with Löwdin's projections of the states", "program": "our DFT code", "known_error": "In our tests on 61 crystals, our DFT code and VASP agreed within 0.05 eV on a centre and 1 point on a share nine times in ten, but another choice of orbitals often changes a share by 10 to 60% of itself, and typically moves a centre by 0.1 eV, or by 0.3 for an early metal's d and 0.7 for a metal's p."}, "notes": ["Our DFT code projects the states on free atoms' orbitals, made orthogonal by Löwdin's method, and our own script averages over energy, so counts and shares are approximate.", "A shell's centre is the mean energy of the middle 80% of its filled states, over all its element's atoms, and its marks are the means around their 10% and 90% points. Its count includes its share of the bonds, so a formally empty shell has one too.", "In our tests against measurement (in arXiv:1505.05245 and arXiv:2007.11150), r²SCAN put the d states of Zn and Cd 1.6 to 3.2 eV too high.", "Energies are from the Fermi level, and states are counted down to −12 eV, or −17 for Sc 3d and Zn 3d. A shell may have gaps between its marks, so its centre is a mean and needn't be a level. Weight in a distant band can pull a mark far out, and the centre too.", "Densities of states are of both spins, and are converged to about 5%, except beside narrow peaks and in dips. Those at the Fermi level are averaged over about 0.1 eV, so beside a steep edge they take in its tail.", "The rest of the states lies in shells that aren't named, such as most elements' outer s, or in no orbital, as between the atoms. Most metals' empty p shells aren't projected on, so their neighbours' counts and shares take in part of that weight.", "The d shell of Sc is wide enough to take in part of the neighbours' states, so its weight in the filled states and at the Fermi level can be too high.", "The remaining notes are on the crystal's structure and ground state.", "r²SCAN can give a metal moments that are too large, or that the real one lacks, and can choose the wrong order."], "values": {"filled_shells": {"Sc 3d": {"electrons_per_atom": 1.9, "centre_eV": -1.16, "lower_mark_eV": -3.0, "upper_mark_eV": -0.2}, "Mn 3d": {"electrons_per_atom": 5.8, "centre_eV": -2.52, "lower_mark_eV": -3.5, "upper_mark_eV": -0.8}, "Zn 3d": {"electrons_per_atom": 9.9, "centre_eV": -6.95, "lower_mark_eV": -7.1, "upper_mark_eV": -6.8}}, "states_at_the_fermi_level_per_eV_per_atom": 0.91, "mean_states_per_eV_per_atom_in_ranges_from_the_fermi_level": {"−1.5 to 0 eV": 0.95, "−0.3 to 0 eV": 0.96, "0 to 0.3 eV": 0.99, "0 to 1.5 eV": 1.22}, "shares_at_the_fermi_level_percent": {"Sc 3d": 66, "Mn 3d": 14, "the rest": 20}, "states_at_the_fermi_level_per_eV_per_atom_of_its_element": {"Sc 3d": 0.9, "Mn 3d": 0.58, "Zn 3d": 0.016}}, "structure": {"cell": {"a": 8.852, "b": 9.251, "c": 9.234}, "sites": [["Sc", "8l", 0, 0.2142, 0.1747], ["Sc", "8m", 0.3045, 0, 0.2504], ["Sc", "8n", 0.3229, 0.2706, 0], ["Mn", "4e", 0.1454, 0, 0], ["Mn", "4i", 0, 0, 0.3664], ["Zn", "2b", 0, 0.5, 0.5], ["Zn", "2d", 0.5, 0, 0.5]], "relaxed_in": "r²SCAN", "starting_structure": "a calculated one from the Alexandria database"}, "ground_state": {"method": "r²SCAN", "program": "our DFT code", "energy_above_hull_meV_per_atom": 77, "magnetic_order": "ferromagnetic"}, "notes_on_the_results": {"notes": ["Within 1.5 eV of the Fermi level the density of states, per eV and atom and averaged over about 0.1 eV, is highest (1.85) at the upper end of that range. Within 1.5 eV of the Fermi level it is lowest (0.68) at −1.15 eV."]}, "run_times": {"this_property": ["Our DFT code, r²SCAN single point with density of states (18 atoms, 6×6×6 k-mesh, 11×11×11 k-mesh for the density of states, spin-polarised): 4.0 min on 16 vCPUs (Intel Xeon)."]}}